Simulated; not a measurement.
{"formula": "CsNiHfS3", "space_group": "Cmcm", "property": "magnetic ground state among collinear orders", "method": {"name": "r²SCAN", "program": "dft", "known_error": "On metals of V to Ni other than oxides and halides in our tests, it told rightly whether a magnet has a net moment or is an antiferromagnet in 82 of 96, made strong magnets' net moments 14% too large on average, and gave moments to 13 of 22 that have no magnetic order. Its competing phases and elements may have used any of our builds. Put on one zero, their energies agreed within 0.13 meV per atom in nine of ten, but about one magnetic run in fifty ended in another state."}, "notes": ["The moments are spins alone, and a site's is that within a sphere whose radius is about 0.4 of its atom's shortest bond.", "A label such as S1 counts that element's sites, in the structure's order.", "The values with spin–orbit coupling rest on a further run, with no atom moved and the spins started along c. All the others leave it out.", "Without a U, r²SCAN can turn an insulating sulfide or selenide with moments into a metal, as r²SCAN did GaV₄S₈ in our tests, though most such metals had no gap in HSE06 either.", "r²SCAN can give a metal moments that are too large, or that the real one lacks, and can choose the wrong order."], "caution": "Some of these results are doubtful; see the notes after them.", "structure": {"cell": {"a": 3.704, "b": 15.505, "c": 9.8}, "sites": [["Cs", "4c", 0, 0.2596, 0.25], ["Ni", "4c", 0, 0.5348, 0.25], ["Hf", "4a", 0, 0, 0], ["S", "4c", 0, 0.9494, 0.25], ["S", "8f", 0, 0.3901, 0.5522]], "relaxed_in": "r²SCAN", "starting_structure": "a calculated one from the Open Quantum Materials Database"}, "values": {"magnetic_order": "ferromagnetic", "kind_of_order_is_decided_in_this_method": false, "net_moment_μB_per_formula_unit": 1.0, "magnetisation_T": 0.083, "site_moments_μB": {"Ni": [0.86, 0.8], "Hf": [-0.02, -0.04], "S1": 0.08, "S2": 0.03}, "spin_polarisation_at_fermi_level_percent": -100, "whole_band_gap_of_the_insulating_spin_eV": 0.9, "with_spin_orbit": {"sizes_of_spin_moments_μB": {"Ni": 0.82}, "net_spin_moment_μB_per_formula_unit": 1.0}, "without_it_on_the_same_k_points": {"sizes_of_spin_moments_μB": {"Ni": 0.82}, "net_spin_moment_μB_per_formula_unit": 1.0}, "list_of_orders_from_another_structure_or_filling": [{"order": "parallel spins", "energy_meV_per_magnetic_atom": 0}, {"order": "spins opposed in half of the Ni–Ni pairs at 3.71 Å, none at 5.03 Å and 1/4 at 7.93 Å", "energy_meV_per_magnetic_atom": 1.1}, {"order": "spins opposed in none of the Ni–Ni pairs at 3.71 Å, none at 5.03 Å and all at 7.93 Å", "energy_meV_per_magnetic_atom": 1.9}, {"order": "spins opposed in none of the Ni–Ni pairs at 3.71 Å, half at 5.03 Å and none at 7.93 Å", "energy_meV_per_magnetic_atom": 8.4}, {"order": "spins opposed in all of the Ni–Ni pairs at 3.71 Å, none at 5.03 Å and half at 7.93 Å", "energy_meV_per_magnetic_atom": 36}]}, "ground_state": {"method": "r²SCAN", "program": "dft", "energy_above_hull_meV_per_atom": 12}, "notes_on_the_results": {"notes": ["By their coarse meshes of k-points, the list's energies can be several meV off.", "The runs in the list of orders had another structure, spin state or filling of the orbitals than the ground state, so their energies don't measure the coupling of its spins.", "The polarisation is averaged over about 0.1 eV, and is negative since it favours the minority spin.", "The crystal lies 12 meV per atom above another structure of this formula, one from Alexandria in space group P-1.", "The magnetic order is undecided, since an order that lay near or below parallel spins in rougher runs has no final run on this structure. The values are for the lowest that has one.", "This is the lowest state found from 12 collinear starts. The list's distances and energies, per Ni, are from rougher runs with fewer k-points, on the structure to which parallel spins first relaxed. With the two compared states relaxed and with the full k-points, the best other state of short period (spins opposed in none of the pairs at 3.71 Å, half at 5.03 Å and none at 7.93 Å) lies 11.2 meV per Ni higher. An order that turns over less often, as with two layers up and two down, or unevenly, as with one spin in four, lies closer to parallel spins, at +7.3 meV per Ni with the full k-points, but isn't counted as the best other state. The list leaves out further states, from +9.9 up.", "Parallel spins gain 20 meV per Ni by a distortion that changes the crystal's symmetry, to which an opposed order led.", "A distortion to a lower symmetry shifts atoms by up to 0.09 Å, which is averaged out in the structure that is given. Before that averaging, half of Ni has 4 S (1 at 2.24, 2 at 2.27 and 1 at 2.30 Å) and half has 4 S (2 at 2.25, 1 at 2.27 and 1 at 2.30 Å).", "Another order, which lay 1.9 meV per Ni above parallel spins in the rougher runs, has no final run on this state's structure. So their lead may be smaller.", "It is a half-metal, with its gap in the majority spin."]}}